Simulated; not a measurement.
{"formula": "Ca3ZnAl3Si2", "space_group": "P-62m", "property": "Bader charges", "method": {"name": "r²SCAN, with Bader's analysis of the density", "program": "our DFT code", "known_error": "In our tests on over 100 crystals, our DFT code's and VASP's mean charges of an element differed by 0.01 e in the median, and by about 0.3 e at most, in perchlorates, where our DFT code's match a calculation with all the electrons."}, "notes": ["A Bader charge is not an oxidation state: in a salt it's usually smaller, and in an alloy it also counts how the atoms share the space.", "Our own script averages the atoms' charges, and gives any maximum of the density on a bond between two like atoms of a non-metal or metalloid to those atoms.", "Electrons between the atoms, as in an electride, count as an atom's unless the density has a maximum there."], "values": {"mean_charges_e": {"Ca": 1.32, "Zn": -1.25, "Al": 0.55, "Si": -2.17}, "mean_basin_volumes_Å3": {"Ca": 13.6, "Zn": 24.6, "Al": 17.1, "Si": 33.4}}, "structure": {"cell": {"a": 6.954, "c": 4.38}, "sites": [["Ca", "3f", 0.4193, 0, 0], ["Zn", "1a", 0, 0, 0], ["Al", "3g", 0.7565, 0, 0.5], ["Si", "2d", "1/3", "2/3", 0.5]], "relaxed_in": "r²SCAN", "starting_structure": "a calculated one from the Alexandria database"}, "ground_state": {"method": "r²SCAN", "program": "our DFT code", "energy_above_hull_meV_per_atom": 16, "magnetic_order": "none"}, "run_times": {"this_property": ["Our DFT code, r²SCAN single point with Bader charges (9 atoms, 539 k-points): 18 s on 4 vCPUs (AMD EPYC)."]}}